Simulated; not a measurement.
{"formula": "Pb7O4(BO3)Br3", "space_group": "C2/c", "property": "relaxed structure and ground state", "method": {"name": "BEEF-vdW", "program": "VASP 6.6.1", "in_general": "The crystal is relaxed with density functional theory in VASP, a plane-wave PAW code, using BEEF-vdW, a nonlocal van der Waals functional that was trained on molecules, solids and surfaces, with spin. DFT starts from a learned potential's guess (PET-MAD or PET-OMat) where that lies near the starting structure, and from the starting structure too where the guess goes far. A few collinear magnetic orders are tried wherever a moment survives, and the relaxation keeps the starting symmetry unless such an order lowers it. All this is at 0 K, for perfectly ordered crystals, without zero-point energy, spin–orbit coupling or a Hubbard U. VASP gives the energies, forces and stresses, and our own optimiser moves the atoms and the cell, with the stress corrected for the finite cutoff.", "caveats": ["Spin–orbit coupling, which is left out, may narrow this gap. In our tests on 186 insulators with lead, pooled over methods from PBE and r²SCAN to hybrids and G₀W₀, it took 0.3 eV off the gap in the median, and up to 1.4."]}, "values": {"volume_Å3_per_atom": 23.82, "density_g_per_cm3": 7.02, "formation_energy_eV_per_atom": -1.358, "band_gap_eV": 2.15, "least_direct_gap_eV": 2.19, "magnetic_order": "none"}, "structure": {"cell": {"a": 17.109, "b": 9.122, "c": 22.199, "beta": 98.04}, "sites": [["Pb", "8f", 0.0315, 0.1528, 0.9497], ["Pb", "8f", 0.0368, 0.2411, 0.1132], ["Pb", "8f", 0.1085, 0.4618, 0.5144], ["Pb", "8f", 0.1128, 0.3691, 0.6793], ["Pb", "8f", 0.1491, 0.2301, 0.284], ["Pb", "8f", 0.1844, 0.0667, 0.5779], ["Pb", "8f", 0.2369, 0.1673, 0.8557], ["B", "8f", 0.2171, 0.0015, 0.7144], ["O", "8f", 0.0144, 0.3476, 0.019], ["O", "8f", 0.0636, 0.0445, 0.0507], ["O", "8f", 0.1003, 0.2629, 0.587], ["O", "8f", 0.14, 0.4227, 0.123], ["O", "8f", 0.1904, 0.1142, 0.1762], ["O", "8f", 0.231, 0.0253, 0.277], ["O", "8f", 0.2281, 0.1392, 0.6912], ["Br", "4c", 0.25, 0.25, 0], ["Br", "4e", 0, 0.9959, 0.25], ["Br", "8f", 0.0701, 0.4579, 0.8457], ["Br", "8f", 0.1692, 0.142, 0.4163]], "relaxed_in": "BEEF-vdW", "starting_structure": "a measured one from the Crystallography Open Database", "before_relaxation": {"space_group": "C2/c", "cell": {"a": 16.197, "b": 8.928, "c": 21.278, "beta": 97.88}, "sites": [["Pb", "8f", 0.0327, 0.1523, 0.9465], ["Pb", "8f", 0.0384, 0.2387, 0.1143], ["Pb", "8f", 0.1122, 0.4602, 0.5144], ["Pb", "8f", 0.1144, 0.3654, 0.6833], ["Pb", "8f", 0.1393, 0.2347, 0.2827], ["Pb", "8f", 0.1901, 0.0647, 0.5756], ["Pb", "8f", 0.2295, 0.1655, 0.8533], ["B", "8f", 0.2165, 0.0036, 0.716], ["O", "8f", 0.0158, 0.3455, 0.0181], ["O", "8f", 0.066, 0.0442, 0.0491], ["O", "8f", 0.1024, 0.2611, 0.5892], ["O", "8f", 0.1428, 0.4212, 0.1253], ["O", "8f", 0.1899, 0.1037, 0.1706], ["O", "8f", 0.2286, 0.0388, 0.279], ["O", "8f", 0.2336, 0.1463, 0.6986], ["Br", "4c", 0.25, 0.25, 0], ["Br", "4e", 0, 0.9516, 0.25], ["Br", "8f", 0.0765, 0.4611, 0.8505], ["Br", "8f", 0.1693, 0.1418, 0.417]]}}, "measured": ["Measured at an unlisted temperature: a = 16.197 Å, b = 8.928 Å, c = 21.278 Å and β = 97.88° (Dong et al., Inorganic Chemistry, 2013; COD 4336254). The relaxed volume is 12.6% larger. In the measured cell, the relaxed fractional coordinates put the farthest atom 0.40 Å from its measured place."], "notes_on_the_results": {"notes": ["Relaxed Pb₇O₄(BO₃)Br₃: space group C2/c, 72 atoms in the primitive cell, 23.82 Å³ per atom, 7.02 g/cm³", "Neighbours: Pb1 has 4 O at 2.40 to 2.50 Å, 8 Pb at 3.71 to 4.11 Å and 3 Br (1 at 3.72, 1 at 3.73 and 1 at 3.85 Å) [1 more Br at 4.59 Å]. Pb2 has 3 O (1 at 2.29, 1 at 2.35 and 1 at 2.41 Å), 3 Br (1 at 3.49, 1 at 3.61 and 1 at 3.89 Å) and 2 Pb at 3.71 and 3.80 Å [1 more O at 3.03 Å]. Pb3 has 4 O at 2.37 to 2.62 Å, 3 Br (1 at 3.62, 1 at 3.78 and 1 at 3.87 Å) and 6 Pb at 3.74 to 4.02 Å [1 more Br at 4.01 Å]. Pb4 has 4 O (2 at 2.25 to 2.36 and 2 at 2.87 to 2.88 Å, the nearest two 82° apart) and 1 Br at 3.20 Å. Pb5 has 3 O (1 at 2.35, 1 at 2.41 and 1 at 2.80 Å, the nearest two 84° apart) and 3 Br (1 at 3.02, 1 at 3.33 and 1 at 3.51 Å). Pb6 has 4 O (2 at 2.31 to 2.32 and 2 at 2.61 to 2.73 Å, the nearest two 80° apart) and 3 Br (1 at 3.62, 1 at 3.63 and 1 at 3.64 Å). Pb7 has 3 O (1 at 2.25, 1 at 2.47 and 1 at 2.50 Å) and 2 Br at 3.27 and 3.40 Å [1 more Br at 3.88 Å]. B has 3 O (1 at 1.38, 1 at 1.39 and 1 at 1.40 Å). O1, O2 and O3 have 4 Pb at 2.25 to 2.50 Å. O4 has 4 Pb at 2.25 to 2.62 Å. O5 and O7 have 1 B at 1.38 to 1.39 Å and 3 Pb at 2.41 to 2.87 Å. O6 has 1 B at 1.40 Å and 3 Pb (1 at 2.35, 1 at 2.47 and 1 at 2.88 Å). Br1 has 8 Pb (2 at 3.27, 4 at 3.62 and 2 at 3.85 Å). Br2 has 4 Pb (2 at 3.33 and 2 at 3.89 Å, the nearest two 100° apart). Br3 has 7 Pb at 3.20 to 3.95 Å. Br4 has 6 Pb (1 at 3.02 and 5 at 3.40 to 3.72 Å). The shortest Pb–B distance is 2.95 Å.", "DFT ends in this structure from a learned potential's guess, which lay near the starting structure.", "Formation energy: −1.358 eV per atom, from fcc Pb (space group Fm-3m), α-rhombohedral B (space group R-3m), O₂ molecules and solid Br₂ (space group Cmce).", "Magnetism: no moments survive from a start with parallel spins.", "Band gap (BEEF-vdW): 2.15 eV, indirect, from a point near k = (0.19, 0.38, −0.02) to Γ. At their nearest, the two edges' k-points lie 0.27 Å⁻¹ apart. The least direct gap is 2.19 eV, at Γ. Spin–orbit coupling, which is left out, may narrow this gap. In our tests on 186 insulators with lead, pooled over methods from PBE and r²SCAN to hybrids and G₀W₀, it took 0.3 eV off the gap in the median, and up to 1.4. Here k is in the reciprocal axes of the conventional cell."]}, "run_times": {"this_calculation": ["The learned potential PET-MAD, first guess at the structure, which DFT may not use (72 atoms): 17 s on 4 vCPUs (AMD EPYC).", "VASP, BEEF-vdW single point (72 atoms, 4 k-points, spin-polarised, light settings): 26 min on 32 vCPUs (AMD EPYC).", "The learned potential PET-OMat, finite-difference Hessian to precondition DFT's relaxation, 2 runs (72 atoms): 20 to 29 s each on 4 vCPUs.", "VASP, BEEF-vdW relaxation, 2 runs (72 atoms): 1.9 h (4 k-points, 7 steps) and 2.0 h (15 k-points, 3 steps) on 32 vCPUs.", "VASP, BEEF-vdW single point with band energies (72 atoms, 9 k-points, bands at 73 k-points): 4.8 h on 32 vCPUs (AMD EPYC).", "Together these used 294 vCPU-hours."]}}